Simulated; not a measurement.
{"formula": "Y4CSe3", "space_group": "I4/mmm", "property": "optical response and colour of a metal", "method": {"name": "r²SCAN", "program": "dft", "known_error": "In our tests on 21 metals, its reflectance near 633 nm missed the measured one by 4 percentage points in the median, but by 19 to 28 in copper, TiN and AuAl₂, and in an earlier test by 38 in VN."}, "notes": ["The spectrum is that of independent particles, without local fields or spin–orbit coupling. The free electrons' damping isn't calculated, but taken as 0.1 eV. The transitions between bands are smeared by 0.1 eV, and their lifetimes, which would smooth peaks and dips, are left out.", "A reflectance is a flat surface's at normal incidence, and the colour is that of its mirror reflection in daylight. They and ε are means over polarisations. The film is free-standing and has that mean ε, and the sunlight is AM1.5G. The sphere is far smaller than the wavelength, and a value for a range is a mean over photon energy. The dip is the lowest clear local minimum from 390 to 750 nm, and its place is only rough.", "The lowest plasmon is taken as the first energy at which ε₁ rises through zero with an ε₂ under 2, or under 5 if that zero is sharp. The strongest peak of energy loss can lie far higher."], "caution": "The crystal's structure or ground state is in some doubt; see the notes after the results.", "structure": {"cell": {"a": 5.627, "c": 11.32}, "sites": [["Y", "4c", 0, 0.5, 0], ["Y", "4e", 0, 0, 0.2124], ["C", "2a", 0, 0, 0], ["Se", "2b", 0, 0, 0.5], ["Se", "4d", 0, 0.5, 0.25]], "relaxed_in": "r²SCAN", "starting_structure": "a calculated one, made by putting other elements into a structure from the Materials Project or the Crystallography Open Database and relaxing it with the learned potential PET-OMat"}, "values": {"unscreened_plasma_energy_of_free_electrons_eV": 4.27, "least_unscreened_plasma_energy_over_polarisations_eV": 3.48, "polarisation_of_plasmon_and_onset": "across c", "lowest_plasmon_eV": 1.63, "interband_onset_eV": null, "width_of_clear_window_above_plasmon_eV": 0.0, "reflectance_percent": {"450 nm": 21, "550 nm": 22, "633 nm": 18, "650 nm": 15}, "permittivity_at_633_nm": {"ε1": 3.9, "ε2": 3.3}, "dip_in_reflectance": {"wavelength_nm": 680, "reflectance_percent": 13}, "interband_ε2": {"0.5 eV": 12, "0.75 eV": 8.5, "1 eV": 7.1, "1.25 eV": 4.1, "1.5 eV": 2.2, "2 eV": 3.6, "3 eV": 4.5, "5 eV": 7.6}, "colour_CIELAB": {"L*": 54, "a*": 0, "b*": 2, "C*": 2}, "sunlight_absorbed_by_an_opaque_piece_percent": 57, "daylight_through_a_10_nm_film_percent": 64, "width_of_hyperbolic_range_eV": 0.0, "absorption_of_a_small_sphere_in_water_um2_per_um3": {"400 to 700 nm": 14, "700 to 1350 nm": 23}, "mean_interband_ε2_from_800_to_2500_nm": 6.4}, "ground_state": {"method": "r²SCAN", "program": "dft", "energy_above_hull_meV_per_atom": 101, "magnetic_order": "none"}, "notes_on_the_results": {"notes": ["The free electrons' plasma energy is 4.27 eV (4.6 across c and 3.5 along c). The plasmon is given for light polarised across c, where the crystal conducts best. With the transitions between bands, the lowest plasmon lies at 1.63 eV, where that polarisation's ε₁ rises through zero and ε₂, with the free electrons' part, is 1.8. By axis, the lowest plasmons are: 1.63 eV across c and 1.73 eV along c.", "Up to 8 eV, the mean ε₂ of the transitions between bands has local peaks of 4.8 at 2.2 eV and 8.3 at 6.7 eV. For light polarised across c, the ε₂ of the transitions between bands is already over 1 at 0.3 eV, the lowest energy that is looked at, so no onset is given. It is over 1 at the plasmon, so no clear window, in which it would stay under 1, opens there.", "At 633 nm, depending on the polarisation, it reflects 20% across c and 15% along c, a contrast of 5 points.", "Between 0.5 and 5 eV, a small sphere of it in water absorbs with its most prominent peak at 1.45 eV, where its cross-section for each volume is 60 μm² per μm³ and ε is −3.2 + 2.0i for the polarisation that absorbs most. The sphere's plasmon needs ε₁ near −3.5 and a small ε₂.", "From 7.28 eV to 7.49 eV, ε₁ is negative for one polarisation and positive for another, and that is the widest of several such stretches. But to count as hyperbolic it has to be larger in size than ε₂ in both, and no such range is 0.05 eV wide. Within that stretch it comes nearest at 7.42 eV, where ε is −0.33 + 7.0i across c and 0.35 + 7.3i along c.", "The remaining notes are on the crystal's structure and ground state.", "Another structure of this formula, one from Alexandria in space group Cmmm, lies 89 meV per atom below the crystal."]}, "run_times": {"this_property": ["r²SCAN single point with independent-particle optics (8 atoms, 392 k-points, 196-point k-mesh for the optics, 122 bands, k·p interpolation between the k-points): 52 s on 4 vCPUs (AMD EPYC)."]}}